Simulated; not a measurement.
{"formula": "MnPd14Cu", "space_group": "P4/mmm", "property": "magnetic ground state among collinear orders", "method": {"name": "r²SCAN", "program": "dft", "known_error": "On metals of V to Ni other than oxides and halides in our tests, it told rightly whether a magnet has a net moment or is an antiferromagnet in 82 of 96, made strong magnets' net moments 14% too large on average, and gave moments to 13 of 22 that have no magnetic order. Its competing phases and elements may have used any of our builds. Put on one zero, their energies agreed within 0.13 meV per atom in nine of ten, but about one magnetic run in fifty ended in another state."}, "notes": ["The moments are spins alone, and a site's is that within a sphere whose radius is about 0.4 of its atom's shortest bond.", "A label such as Pd1 counts that element's sites, in the structure's order.", "Moments that are too large can reverse the polarisation's sign, as they do in iron.", "In our tests r²SCAN made most magnetic metals' net moments too large, a few by over half. A weak moment can be several times too large, and even a large one may not be real."], "caution": "Some of these results are doubtful; see the notes after them.", "structure": {"cell": {"a": 5.492, "c": 7.814}, "sites": [["Mn", "1a", 0, 0, 0], ["Pd", "1b", 0, 0, 0.5], ["Pd", "1d", 0.5, 0.5, 0.5], ["Pd", "2e", 0, 0.5, 0.5], ["Pd", "2f", 0, 0.5, 0], ["Pd", "8r", 0.2508, 0.2508, 0.2442], ["Cu", "1c", 0.5, 0.5, 0]], "relaxed_in": "r²SCAN", "starting_structure": "a calculated one from the Alexandria database"}, "values": {"magnetic_order": "ferromagnetic", "kind_of_order_is_decided_in_this_method": true, "net_moment_μB_per_formula_unit": 8.27, "magnetisation_T": 0.41, "site_moments_μB": {"Mn": 4.17, "Pd1": 0.27, "Pd2": 0.11, "Pd3": 0.29, "Pd4": 0.34, "Pd5": 0.31, "Cu": 0.04}, "spin_polarisation_at_fermi_level_percent": -28, "list_of_orders": [{"order": "parallel spins", "energy_meV_per_magnetic_atom": 0}, {"order": "spins opposed in none of the Mn–Mn pairs at 5.49 Å and half at 7.81 Å", "energy_meV_per_magnetic_atom": 24}, {"order": "spins opposed in none of the Mn–Mn pairs at 5.49 Å and all at 7.81 Å", "energy_meV_per_magnetic_atom": 48}, {"order": "spins opposed in half of the Mn–Mn pairs at 5.49 Å and none at 7.81 Å", "energy_meV_per_magnetic_atom": 61}, {"order": "spins opposed in all of the Mn–Mn pairs at 5.49 Å and none at 7.81 Å", "energy_meV_per_magnetic_atom": 66}]}, "ground_state": {"method": "r²SCAN", "program": "dft", "energy_above_hull_meV_per_atom": 2}, "notes_on_the_results": {"notes": ["By their coarse meshes of k-points, the list's energies can be several meV off.", "The polarisation is averaged over about 0.1 eV, and is negative since it favours the minority spin.", "This is the lowest state found from eight collinear starts. The list's distances and energies, per Mn, are from rougher runs with fewer k-points, on the structure relaxed from parallel spins. With the two compared states relaxed and with the full k-points, the best other state of short period (spins opposed in none of the pairs at 5.49 Å and all at 7.81 Å) lies 45 meV per Mn higher. An order that turns over less often, as with two layers up and two down, or unevenly, as with one spin in four, lies closer to parallel spins, at +19.2 meV per Mn with the full k-points, but isn't counted as the best other state. The list leaves out further states, from +67 up."]}}